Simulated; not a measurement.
{"formula": "AlVO4", "space_group": "P-1", "property": "Raman spectrum", "method": {"name": "harmonic modes at Γ, from force constants, Born charges and Raman tensors by perturbation theory in r²SCAN, with Placzek's formula for a powder's areas at 532 nm and 300 K, off resonance", "program": "The DFT code, with our own scripts for the modes, their symmetries and their areas", "known_error": "In our tests on 40 insulators, half of 110 measured Raman lines were met within 1.4%, and nine in ten within 7%; the line of largest area was the one that is measured strongest in 8 of 10 crystals (whose spectra we took from memory), and no efficiency was set against a measured one."}, "notes": ["Strongest means of largest area. Widths aren't calculated, and a narrow line may stand taller.", "Only a few kinds of bond are examined in naming a mode's motion, so it may also stretch others.", "The remaining notes are on the crystal's structure and ground state.", "In our tests on thirteen oxides of pentavalent V, the gap in r²SCAN was from 13% narrower than the measured one to 30% wider, and more often wider."], "structure": {"cell": {"a": 6.523, "b": 7.744, "c": 9.12, "alpha": 96.21, "beta": 107.21, "gamma": 101.43}, "sites": [["Al", "2i", 0.0372, 0.1926, 0.4924], ["Al", "2i", 0.2509, 0.8003, 0.0918], ["Al", "2i", 0.4609, 0.383, 0.7101], ["V", "2i", 0.0029, 0.4963, 0.7552], ["V", "2i", 0.196, 0.1002, 0.8438], ["V", "2i", 0.4831, 0.1997, 0.3751], ["O", "2i", 0.0426, 0.2007, 0.9255], ["O", "2i", 0.0492, 0.0233, 0.6427], ["O", "2i", 0.0492, 0.349, 0.3522], ["O", "2i", 0.1553, 0.3684, 0.6741], ["O", "2i", 0.1594, 0.5976, 0.9319], ["O", "2i", 0.2486, 0.6353, 0.2365], ["O", "2i", 0.2529, 0.7972, 0.5326], ["O", "2i", 0.2577, 0.935, 0.9342], ["O", "2i", 0.3546, 0.2267, 0.5239], ["O", "2i", 0.3582, 0.0093, 0.246], ["O", "2i", 0.4562, 0.2427, 0.8612], ["O", "2i", 0.4778, 0.3818, 0.2852]], "relaxed_in": "r²SCAN", "starting_structure": "a calculated one from the Materials Project"}, "values": {"lines_allowed_by_symmetry": 54, "strongest_line_cm-1": 1003, "strongest_line_percent_of_area": 16, "strongest_line_efficiency_1e-9_per_cm_per_sr": 140, "total_efficiency_1e-9_per_cm_per_sr": 890, "lines": [{"frequency_cm-1": 100, "symmetry": "Ag", "area_percent_of_strongest": 2, "kinetic_energy_and_motion": "O 60%, V 26%"}, {"frequency_cm-1": 117, "symmetry": "Ag", "area_percent_of_strongest": 1, "kinetic_energy_and_motion": "O 76%, V 16%"}, {"frequency_cm-1": 127, "symmetry": "Ag", "area_percent_of_strongest": 2, "kinetic_energy_and_motion": "O 77%"}, {"frequency_cm-1": 140, "symmetry": "Ag", "area_percent_of_strongest": 6, "kinetic_energy_and_motion": "O 62%, V 33%"}, {"frequency_cm-1": 152, "symmetry": "Ag", "area_percent_of_strongest": 2, "kinetic_energy_and_motion": "O 55%, V 23%, Al 21%"}, {"frequency_cm-1": 153, "symmetry": "Ag", "area_percent_of_strongest": 2, "kinetic_energy_and_motion": "O 59%, V 25%, Al 16%"}, {"frequency_cm-1": 173, "symmetry": "Ag", "area_percent_of_strongest": 4, "kinetic_energy_and_motion": "O 54%, V 38%"}, {"frequency_cm-1": 176, "symmetry": "Ag", "area_percent_of_strongest": "<1", "kinetic_energy_and_motion": "O 66%, V 28%"}, {"frequency_cm-1": 188, "symmetry": "Ag", "area_percent_of_strongest": 4, "kinetic_energy_and_motion": "O 67%, V 20%"}, {"frequency_cm-1": 197, "symmetry": "Ag", "area_percent_of_strongest": 3, "kinetic_energy_and_motion": "O 61%, V 20%, Al 19%"}, {"frequency_cm-1": 215, "symmetry": "Ag", "area_percent_of_strongest": 2, "kinetic_energy_and_motion": "O 55%, V 37%"}, {"frequency_cm-1": 220, "symmetry": "Ag", "area_percent_of_strongest": 4, "kinetic_energy_and_motion": "O 55%, V 35%"}, {"frequency_cm-1": 225, "symmetry": "Ag", "area_percent_of_strongest": 5, "kinetic_energy_and_motion": "O 44%, V 38%, Al 17%"}, {"frequency_cm-1": 244, "symmetry": "Ag", "area_percent_of_strongest": 8, "kinetic_energy_and_motion": "O 71%, Al 25%"}, {"frequency_cm-1": 253, "symmetry": "Ag", "area_percent_of_strongest": 6, "kinetic_energy_and_motion": "O 69%, V 18%"}, {"frequency_cm-1": 288, "symmetry": "Ag", "area_percent_of_strongest": 9, "kinetic_energy_and_motion": "O 72%, Al 20%"}, {"frequency_cm-1": 293, "symmetry": "Ag", "area_percent_of_strongest": 1, "kinetic_energy_and_motion": "O 56%, V 35%"}, {"frequency_cm-1": 303, "symmetry": "Ag", "area_percent_of_strongest": 9, "kinetic_energy_and_motion": "O 78%"}, {"frequency_cm-1": 314, "symmetry": "Ag", "area_percent_of_strongest": 3, "kinetic_energy_and_motion": "O 73%"}, {"frequency_cm-1": 323, "symmetry": "Ag", "area_percent_of_strongest": 5, "kinetic_energy_and_motion": "O 76%"}, {"frequency_cm-1": 332, "symmetry": "Ag", "area_percent_of_strongest": 14, "kinetic_energy_and_motion": "O 76%, Al 16%"}, {"frequency_cm-1": 338, "symmetry": "Ag", "area_percent_of_strongest": 10, "kinetic_energy_and_motion": "O 60%, Al 28%"}, {"frequency_cm-1": 347, "symmetry": "Ag", "area_percent_of_strongest": 7, "kinetic_energy_and_motion": "O 78%"}, {"frequency_cm-1": 367, "symmetry": "Ag", "area_percent_of_strongest": 9, "kinetic_energy_and_motion": "O 72%, Al 18%"}, {"frequency_cm-1": 374, "symmetry": "Ag", "area_percent_of_strongest": 1, "kinetic_energy_and_motion": "O 81%"}, {"frequency_cm-1": 386, "symmetry": "Ag", "area_percent_of_strongest": 17, "kinetic_energy_and_motion": "O 80%"}, {"frequency_cm-1": 394, "symmetry": "Ag", "area_percent_of_strongest": 29, "kinetic_energy_and_motion": "O 70%, V 16%"}, {"frequency_cm-1": 404, "symmetry": "Ag", "area_percent_of_strongest": 16, "kinetic_energy_and_motion": "O 65%, Al 22%"}, {"frequency_cm-1": 409, "symmetry": "Ag", "area_percent_of_strongest": 26, "kinetic_energy_and_motion": "O 72%, Al 19%"}, {"frequency_cm-1": 430, "symmetry": "Ag", "area_percent_of_strongest": 7, "kinetic_energy_and_motion": "O 54%, Al 39%"}, {"frequency_cm-1": 434, "symmetry": "Ag", "area_percent_of_strongest": 17, "kinetic_energy_and_motion": "O 67%, Al 27%"}, {"frequency_cm-1": 436, "symmetry": "Ag", "area_percent_of_strongest": 9, "kinetic_energy_and_motion": "Al 44%, O 40%, V 16%"}, {"frequency_cm-1": 445, "symmetry": "Ag", "area_percent_of_strongest": 9, "kinetic_energy_and_motion": "O 48%, Al 36%, V 16%"}, {"frequency_cm-1": 457, "symmetry": "Ag", "area_percent_of_strongest": 5, "kinetic_energy_and_motion": "O 59%, Al 32%"}, {"frequency_cm-1": 464, "symmetry": "Ag", "area_percent_of_strongest": 3, "kinetic_energy_and_motion": "Al 49%, O 43%"}, {"frequency_cm-1": 475, "symmetry": "Ag", "area_percent_of_strongest": 3, "kinetic_energy_and_motion": "O 47%, Al 43%"}, {"frequency_cm-1": 483, "symmetry": "Ag", "area_percent_of_strongest": 4, "kinetic_energy_and_motion": "O 63%, Al 31%"}, {"frequency_cm-1": 522, "symmetry": "Ag", "area_percent_of_strongest": 8, "kinetic_energy_and_motion": "O 63%, Al 26%"}, {"frequency_cm-1": 541, "symmetry": "Ag", "area_percent_of_strongest": 5, "kinetic_energy_and_motion": "O 64%, Al 30%"}, {"frequency_cm-1": 567, "symmetry": "Ag", "area_percent_of_strongest": 4, "kinetic_energy_and_motion": "O 49%, Al 41%"}, {"frequency_cm-1": 580, "symmetry": "Ag", "area_percent_of_strongest": 5, "kinetic_energy_and_motion": "O 57%, Al 35%"}, {"frequency_cm-1": 615, "symmetry": "Ag", "area_percent_of_strongest": 3, "kinetic_energy_and_motion": "O 54%, Al 41%"}, {"frequency_cm-1": 692, "symmetry": "Ag", "area_percent_of_strongest": 3, "kinetic_energy_and_motion": "O 69%, V 29%; stretches V–O"}, {"frequency_cm-1": 731, "symmetry": "Ag", "area_percent_of_strongest": 1, "kinetic_energy_and_motion": "O 71%, V 24%; stretches V–O"}, {"frequency_cm-1": 821, "symmetry": "Ag", "area_percent_of_strongest": 3, "kinetic_energy_and_motion": "O 83%, V 16%; stretches V–O"}, {"frequency_cm-1": 831, "symmetry": "Ag", "area_percent_of_strongest": 6, "kinetic_energy_and_motion": "O 79%, V 20%; stretches V–O"}, {"frequency_cm-1": 865, "symmetry": "Ag", "area_percent_of_strongest": 35, "kinetic_energy_and_motion": "O 84%; stretches V–O"}, {"frequency_cm-1": 911, "symmetry": "Ag", "area_percent_of_strongest": 15, "kinetic_energy_and_motion": "O 72%, V 28%; stretches V–O"}, {"frequency_cm-1": 921, "symmetry": "Ag", "area_percent_of_strongest": 10, "kinetic_energy_and_motion": "O 77%, V 22%; stretches V–O"}, {"frequency_cm-1": 932, "symmetry": "Ag", "area_percent_of_strongest": 21, "kinetic_energy_and_motion": "O 76%, V 23%; stretches V–O"}, {"frequency_cm-1": 969, "symmetry": "Ag", "area_percent_of_strongest": 19, "kinetic_energy_and_motion": "O 82%, V 17%; stretches V–O"}, {"frequency_cm-1": 973, "symmetry": "Ag", "area_percent_of_strongest": 61, "kinetic_energy_and_motion": "O 93%; stretches V–O"}, {"frequency_cm-1": 1003, "symmetry": "Ag", "area_percent_of_strongest": 100, "kinetic_energy_and_motion": "O 87%; stretches V–O"}, {"frequency_cm-1": 1035, "symmetry": "Ag", "area_percent_of_strongest": 53, "kinetic_energy_and_motion": "O 78%, V 22%; stretches V–O"}], "optical_modes_by_where_symmetry_allows_them": {"Raman": "54Ag", "infrared": "51Au"}, "mean_electronic_permittivity": 3.61}, "ground_state": {"method": "r²SCAN", "program": "dft", "energy_above_hull_meV_per_atom": 0, "magnetic_order": "none"}, "notes_on_the_results": {"notes": ["In the vibration at 1003 cm⁻¹, with the largest move of an atom taken as 0.1 Å, the first-order changes of length include −0.02 to +0.12 Å for V–O (1.64 to 1.81 Å long, and changing most at 1.65) and −0.10 to +0.02 Å for Al–O (1.78 to 1.99 Å long, and changing most at 1.86).", "For the three strongest lines, the sites with at least 15% of the kinetic energy are: O3 (55%) and O5 (20%) in the Ag line at 1003 cm⁻¹; O7 (43%), O10 (24%) and O12 (20%) in the Ag line at 973 cm⁻¹; O5 (25%) and O8 (19%) in the Ag line at 1035 cm⁻¹. An element's sites are numbered in the structure's order.", "A separate calculation of its harmonic spectrum, by frozen waves, found no imaginary mode at its own wavevectors."]}, "run_times": {"this_property": ["r²SCAN DFPT Γ-point phonons, permittivity and Born charges with their ground state (36 atoms, 24 k-points, further k-points of its own for the field's response): 1.7 min on 16 vCPUs (AMD EPYC).", "r²SCAN DFPT Raman tensors and χ⁽²⁾ with their ground state (36 atoms, 12 k-points, 18-point k-mesh for the density and further k-points of its own for the field's response): 2.4 min on 16 vCPUs (AMD EPYC).", "Together these used 66 vCPU-minutes."]}}